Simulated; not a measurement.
{"formula": "Y4SiI5", "space_group": "C2/m", "property": "orbital make-up of the electronic states", "method": {"name": "r²SCAN+rVV10, with Löwdin's projections of the states", "program": "our DFT code", "known_error": "In our tests on 61 crystals, our DFT code and VASP agreed within 0.05 eV on a centre and 1 point on a share nine times in ten, but another choice of orbitals often changes a share by 10 to 60% of itself, and typically moves a centre by 0.1 eV, or by 0.3 for an early metal's d and 0.7 for a metal's p."}, "notes": ["Our DFT code projects the states on free atoms' orbitals, made orthogonal by Löwdin's method, and our own script averages over energy, so counts and shares are approximate.", "A shell's centre is the mean energy of the middle 80% of its filled states, over all its element's atoms, and its marks are the means around their 10% and 90% points. Its count includes its share of the bonds, so a formally empty shell has one too.", "Energies are from the Fermi level, and states are counted down to −17 eV. A shell may have gaps between its marks, so its centre is a mean and needn't be a level. Weight in a distant band can pull a mark far out, and the centre too.", "Densities of states are of both spins, and are converged to about 5%, except beside narrow peaks and in dips. Those at the Fermi level are averaged over about 0.1 eV, so beside a steep edge they take in its tail.", "The rest of the states lies in shells that aren't named, such as most elements' outer s, or in no orbital, as between the atoms. Most metals' empty p shells aren't projected on, so their neighbours' counts and shares take in part of that weight.", "The d shell of Y is wide enough to take in part of the neighbours' states, so its weight in the filled states and at the Fermi level can be too high.", "These states are calculated without spin–orbit coupling, which would split I 5p."], "values": {"filled_shells": {"Y 4d": {"electrons_per_atom": 2.2, "centre_eV": -2.97, "lower_mark_eV": null, "upper_mark_eV": -0.3}, "Si 3p": {"electrons_per_atom": 3.2, "centre_eV": -2.29, "lower_mark_eV": -3.3, "upper_mark_eV": -1.9}, "I 5p": {"electrons_per_atom": 5.3, "centre_eV": -4.88, "lower_mark_eV": -6.0, "upper_mark_eV": -3.8}}, "states_at_the_fermi_level_per_eV_per_atom": 0.34, "mean_states_per_eV_per_atom_in_ranges_from_the_fermi_level": {"−1.5 to 0 eV": 0.2, "−0.3 to 0 eV": 0.36, "0 to 0.3 eV": 0.34, "0 to 1.5 eV": 0.43}, "shares_at_the_fermi_level_percent": {"Y 4d": 87, "I 5p": 6, "Si 3p": 1, "the rest": 6}, "states_at_the_fermi_level_per_eV_per_atom_of_its_element": {"Y 4d": 0.74, "Si 3p": 0.043, "I 5p": 0.04}}, "structure": {"cell": {"a": 18.84, "b": 4.172, "c": 8.661, "beta": 103.09}, "sites": [["Y", "4i", 0.1468, 0, 0.0757], ["Y", "4i", 0.4994, 0, 0.7885], ["Si", "2a", 0, 0, 0], ["I", "2c", 0, 0, 0.5], ["I", "4i", 0.328, 0, 0.1747], ["I", "4i", 0.331, 0, 0.6566]], "relaxed_in": "r²SCAN+rVV10", "starting_structure": "a calculated one, made by putting other elements into a structure from the Materials Project or the Crystallography Open Database and relaxing it with the learned potential PET-OMat"}, "ground_state": {"method": "r²SCAN+rVV10", "program": "our DFT code", "energy_above_hull_meV_per_atom": 0, "magnetic_order": "none"}, "notes_on_the_results": {"notes": ["Part of Y 4d lies far down, among the s bands, which pull its lower mark down to −8.6 eV, so that isn't given as a value.", "Within 1.5 eV of the Fermi level the density of states, per eV and atom and averaged over about 0.1 eV, is highest (1.34) at the upper end of that range. Unaveraged, it is under 0.002, as in a gap or a very light band, from about −1.47 to −0.97 eV."]}, "run_times": {"this_property": ["Our DFT code, r²SCAN+rVV10 single point with density of states (10 atoms, 405 k-points, 2,048-point k-mesh for the density of states): 3.1 min on 16 vCPUs (Intel Xeon)."]}}